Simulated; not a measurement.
{"formula": "Ag3Cl2F", "space_group": "Cmc2_1", "property": "band gap", "method": {"name": "HSE06, without phonons or spin–orbit coupling, but for the values that name the coupling", "program": "dft", "known_error": "In our tests on 80 compounds of Cu or Ag, HSE06 missed the measured gap by 0.35 eV on average, and was usually too narrow."}, "notes": ["HSE06's band edges were sought on its k-mesh, at points where the ground state's bands lie at or near their edges, and where its own levels pointed to a narrower gap. So a place that symmetry doesn't fix is usually taken from those bands, and is only rough.", "Coordinates of k are in the reciprocal axes of the conventional cell."], "structure": {"cell": {"a": 11.573, "b": 6.787, "c": 5.996}, "sites": [["Ag", "4a", 0, 0.0504, 0], ["Ag", "8b", 0.15, 0.4779, 0.4113], ["Cl", "8b", 0.1627, 0.1719, 0.6905], ["F", "4a", 0, 0.3704, 0.1499]], "relaxed_in": "r²SCAN", "starting_structure": "a calculated one from the Alexandria database"}, "values": {"band_gap_eV": 2.02, "gap_type": "indirect", "valence_top_at": "near k = (1, 0.3, 0)", "conduction_bottom_at": "Γ", "least_direct_gap_eV": 2.24, "least_direct_gap_at": "Γ", "band_gap_with_spin_orbit_eV": 1.99}, "ground_state": {"method": "r²SCAN", "program": "dft", "energy_above_hull_meV_per_atom": 13, "band_gap_eV": 1.04, "magnetic_order": "none"}, "notes_on_the_results": {"notes": ["The gap with spin–orbit coupling is HSE06's, less the 0.03 eV that the coupling takes from the gap in r²SCAN on this structure."]}, "run_times": {"this_property": ["HSE06 single point with band energies (12 atoms, 64 k-points, bands at 1 k-point): 26 s on 16 vCPUs (Intel Xeon).", "r²SCAN+SOC single point with band energies (12 atoms, 48 k-points, with a search for the band edges over many further k-points): 31 s on 16 vCPUs (Intel Xeon).", "Together these used 15 vCPU-minutes.", "Of these, the runs added for a study of the band edges with spin–orbit coupling (methods run: r²SCAN+SOC) used 8.3 vCPU-minutes.", "A calculation may also rest on runs that weren't added for it."]}}